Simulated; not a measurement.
{"formula": "K2NpSe3", "space_group": "C2/m", "property": "effective masses", "method": {"name": "r²SCAN+rVV10 without spin–orbit coupling or phonons, as the bare bands' conductivity masses, averaged over each edge's carriers at 300 K", "program": "The DFT code and BoltzTraP2 26.3.1"}, "notes": ["A carrier's mass is the harmonic mean over directions.", "The distance to the next band is the least at one k-point, among the states within 0.1 eV of the edge.", "The moments are held in their order, which a real crystal may have lost at 300 K. Another order, even of nearly the same energy, can halve or double a heavy mass.", "Values are capped at 50 mₑ. A heavier mass is only rough, and the interpolation's noise can make it far too light.", "In reality an actinide's 5f bands are much changed by spin–orbit coupling and by correlation, which are left out, so the figures for any edge that is made of them are only a rough guide.", "Coordinates of k are in the reciprocal axes of the conventional cell.", "The remaining notes are on the crystal's structure and ground state.", "A partly filled 5f shell has several states in r²SCAN, and a calculation can end in one that is up to 0.1 eV per atom above the lowest, with another gap and another ranking of the magnetic orders.", "The ground state's moments on neptunium are the spins alone, without the orbital moments that spin–orbit coupling brings. The real moments on neptunium, and their order, may be quite different, or they may vanish.", "r²SCAN puts the filled 5f levels of neptunium too high and the empty ones too low, so the real gap may be much wider than r²SCAN's.", "With spin–orbit coupling a gap in r²SCAN+rVV10 is usually too narrow, so it needn't be nearer the real one than the gap without.", "r²SCAN+rVV10 can choose the wrong magnetic order, or give one to a crystal that really has none."], "caution": "Some of these results are doubtful; see the notes after them.", "values": {"electron_mass_mₑ": 32, "electron_masses_by_direction_mₑ": {"at 5° from a": 22, "along b": 27, "at 5° from the normal to the ab plane": "over 50"}, "electron_density_of_states_mass_mₑ": 24, "effective_density_of_conduction_states_at_300_K_per_cm3": 2.9e+21, "conduction_bottom_at": "zone-boundary point k = (0.5, 0.5, −0.5)", "distance_to_the_next_conduction_band_of_its_spin_eV": 0.0, "hole_mass_mₑ": 6.6, "hole_masses_by_direction_mₑ": {"at 6° from a": 4.5, "along b": 6.1, "at 6° from the normal to the ab plane": 15}, "hole_density_of_states_mass_mₑ": 13, "effective_density_of_valence_states_at_300_K_per_cm3": 1.1e+21, "valence_top_at": "near k = (0.63, 0.08, −0.54)", "distance_to_the_next_valence_band_of_its_spin_eV": 0.0}, "structure": {"cell": {"a": 7.469, "b": 12.922, "c": 7.967, "beta": 108.38}, "sites": [["K", "2a", 0, 0, 0], ["K", "2d", 0, 0.5, 0.5], ["K", "4g", 0, 0.3456, 0], ["Np", "4h", 0, 0.1678, 0.5], ["Se", "4i", 0.2014, 0, 0.7093], ["Se", "8j", 0.2423, 0.1854, 0.2867]], "relaxed_in": "r²SCAN+rVV10", "starting_structure": "a calculated one from the Alexandria database"}, "ground_state": {"method": "r²SCAN+rVV10", "program": "dft", "energy_above_hull_meV_per_atom": 0, "magnetic_order": "antiferromagnetic"}, "notes_on_the_results": {"notes": ["Electrons, whose edge lies at the zone-boundary point k = (0.5, 0.5, −0.5): 22.1 mₑ at 5° from a, 27.2 along b and 89 at 5° from the normal to the ab plane, with a harmonic mean of 32.2. Their density-of-states mass, with all bands and valleys, is 23.7 mₑ. At the edge's own wavevector, the next band of its spin lies 0.08 eV higher. Among the states within 0.1 eV of the edge, that vertical distance falls to zero.", "HSE06 puts the conduction bottom at zone-boundary point k = (0, 0, 0.5), so the electrons' masses may differ from these.", "HSE06 puts the valence top at zone-boundary point k = (0.5, 0.5, −0.5), so the holes' masses may differ from these.", "The gap of these bands, 1.41 eV, is well under HSE06's, 2.50, so their edges may be other states than the real ones, or have other shapes.", "The remaining notes are on the crystal's structure and ground state.", "In rougher runs, whose k-points may differ, another magnetic order lies only 0.3 meV per Np below the one that is given, and has a gap in r²SCAN+rVV10 that is about 0.3 eV narrower. Relaxing the crystal in its magnetic order failed or led to another order, so its structure is not its own minimum."], "on_the_method": {"known_error": "We have no test on magnets or on bands as narrow as its electrons' and holes', whose masses depend strongly on the functional, and whose real carriers often hop as small polarons."}}, "run_times": {"this_property": ["r²SCAN+rVV10 single point with band energies, 10 runs (12 atoms, 5×5×5 k-mesh, spin-polarised): from 3.1 min to 13 min (both of those: bands at 53 k-points) on 16 vCPUs (Intel Xeon), summing to 61 min.", "BoltzTraP2, band interpolation and Boltzmann transport (12 atoms, 18 bands, 390 irreducible k-points): 11 s on 4 vCPUs (Intel Xeon).", "Together these used 16 vCPU-hours."]}}